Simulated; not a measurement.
{"formula": "K2TlNpCl6", "space_group": "P2_1/c", "property": "Mössbauer parameters", "of": {"nucleus": "237Np"}, "method": {"name": "r²SCAN", "program": "dft", "known_error": "In our tests its isomer shifts missed 6 measured ones by 6 mm/s on average, of a range of 92."}, "notes": ["The parameters are for atoms at rest. They are calculated with harder PAW data than usual. Velocities are for the γ ray of 59.54 keV. They are calculated without the U, on the structure and in the magnetic order that r²SCAN+U gave. The coupling is eQVzz, for the ground level's tabulated quadrupole moment Q of +3886 mb (Stone, IAEA, INDC(NDS)-0833, 2021).", "The isomer shift is against NpAl₂, from the density at the nucleus by a straight line that is fitted to the measured shifts of 6 sites. So few sites, of which only one is in a metal, make the known error itself unsure. The one of Np(VI) was missed by 16 mm/s when it was left out of the fit. We haven't compared this nucleus's calculated couplings with measured ones.", "Spin–orbit coupling is left out, which can move the gradients at and beside Tl and Np. In our tests it moved some heavy elements' by next to nothing, and Bi's in Bi₂Se₃ by over half.", "The gradients are those of the magnetic state, whose order, uneven filling of the orbitals or slight distortion can give a site a gradient or an asymmetry that the structure's symmetry forbids.", "The remaining notes are on the crystal's structure and ground state.", "The ground state's moments on neptunium are the spins alone, without the orbital moments that spin–orbit coupling brings. The real moments on neptunium, and their order, may be quite different, or they may vanish.", "With spin–orbit coupling a gap in r²SCAN+U is usually too narrow, so it needn't be nearer the real one than the gap without.", "r²SCAN+U can choose the wrong magnetic order, or give one to a crystal that really has none."], "caution": "The crystal's structure or ground state is in some doubt; see the notes after the results.", "values": {"sites": {"Np": {"isomer_shift_mm_per_s": 29, "quadrupole_coupling_mm_per_s": null}}}, "structure": {"cell": {"a": 7.474, "b": 8.164, "c": 12.797, "beta": 122.78}, "sites": [["K", "4e", 0.2078, 0.0824, 0.7423], ["Tl", "2a", 0, 0, 0], ["Np", "2d", 0.5, 0, 0.5], ["Cl", "4e", 0.1411, 0.1744, 0.4374], ["Cl", "4e", 0.2563, 0.7179, 0.4165], ["Cl", "4e", 0.4157, 0.0732, 0.2672]], "relaxed_in": "r²SCAN+U (U = 1 eV on Np)", "starting_structure": "a calculated one from the Alexandria database"}, "ground_state": {"method": "r²SCAN+U", "program": "dft", "energy_above_hull_meV_per_atom": 37, "magnetic_order": "ferromagnetic", "kind_of_order_is_decided_in_this_method": false}, "notes_on_the_results": {"notes": ["At Np the calculation gives a quadrupole coupling eQVzz of −18.68 mm/s, from Vzz = −9.55 at 52° to its shortest bond (to Cl) and η = 0.69, with Vzz in 10²¹ V/m².", "No quadrupole coupling is given as a value, since the f shell may be partly filled, and this calculation can't be relied on for which of its orbitals are filled.", "No hyperfine field is given, since at Np it usually comes mostly from the 5f electrons' orbital moment, which needs spin–orbit coupling.", "The remaining notes are on the crystal's structure and ground state.", "The magnetic order is undecided, since the lowest states are too close to rank with confidence. The spins lie 7.5 Å or more apart and hardly couple, so they would be paramagnetic at all but the lowest temperatures.", "The electrons with a U may settle in several states, and this is the lowest that a search found in this cell."]}, "run_times": {"this_property": ["r²SCAN single point (20 atoms, 18 k-points, spin-polarised): 94 s on 4 vCPUs (Intel Xeon).", "r²SCAN single point (20 atoms, 60 k-points, spin-polarised): 68 s on 16 vCPUs (Intel Xeon).", "r²SCAN single point with electric field gradients (20 atoms, 60 k-points, spin-polarised, 800 eV cutoff): 3.9 min on 16 vCPUs (Intel Xeon).", "Together these used 86 vCPU-minutes."]}}